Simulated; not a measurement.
{"series": "Films of Al3Lu (L12) with diffuse faces", "what_changes": "the face and the current's direction", "about": "These values are gathered from the members' own records, and the series may have further members that aren't given here. A pair of members is compared in the methods that have both. The methods disagree on it if two put it in opposite orders, each by more than any stated margin, and it's otherwise too close to tell if one is within that margin. Signs are counted likewise. A percentage is null where the mean size is within the margin. Agreement between methods doesn't show that they're right.", "quantities": [{"quantity": "the resistivity at 10 nm and 295 K, in µΩ cm", "methods_and_checks": ["Plane-wave PAW DFT, on perfect crystals, each at its functional's own 0 K lattice. Each film or square line is a flawless single crystal at 295 K, with the bulk's bands, and with walls that are assumed to scatter every electron diffusely. Grain boundaries, liners, surface states and confinement are left out, so the narrowest widths only show that model's limit. It's solved in the relaxation-time approximation, in which each state takes the transport time of the nearest patch of the Fermi surface in the bulk's full Boltzmann solution for scattering by phonons. A mean is over 192 evenly spread orientations, as for long grains in series. This model passed its lab check on elemental metals' films. With diffuse faces the main method differed from 16 measured rises in resistivity of thin single-crystal films, of 6 elemental metals and nearly all from one laboratory, by 39% on average (12 too low), where our limit for passing is 50%, and gave about half of the one magnet's. It differed from 12 less certain values by a factor of 1.5 on average. An earlier study of this model missed a stricter limit on more films. Lines are unchecked. No compound has a firm check. The indices count a conventional cell whose a, b and c are 4.16, 4.16 and 4.16 Å."], "members": [{"member": "(001), with the current along [100]", "r²SCAN": 13.4, "PBEsol": 13.7, "RPBE": 15.5, "r²SCAN with spin–orbit coupling": 13.6}, {"member": "(001), with the current at right angles to [100]", "r²SCAN": 13.4, "PBEsol": 13.7, "RPBE": 15.5, "r²SCAN with spin–orbit coupling": 13.6}, {"member": "(110), with the current along [001]", "r²SCAN": 14.9, "PBEsol": 15.2, "RPBE": 16.7, "r²SCAN with spin–orbit coupling": 15.1}, {"member": "(110), with the current at right angles to [001]", "r²SCAN": 12.1, "PBEsol": 12.5, "RPBE": 14.4, "r²SCAN with spin–orbit coupling": 12.3}, {"member": "(111), with the current along [10-1]", "r²SCAN": 11.6, "PBEsol": 12.1, "RPBE": 14.1, "r²SCAN with spin–orbit coupling": 11.8}, {"member": "(111), with the current at right angles to [10-1]", "r²SCAN": 11.6, "PBEsol": 12.1, "RPBE": 14.1, "r²SCAN with spin–orbit coupling": 11.8}], "agreement": {"margin": 0.1, "all methods": {"on_each_member's_sign": {"agree": 6, "disagree": 0}, "on_each_pair's_order": {"agree": 13, "disagree": 0, "too_close_to_tell": 2}}, "PBEsol against r²SCAN": {"on_each_member's_sign": {"agree": 6, "disagree": 0}, "on_each_pair's_order": {"agree": 13, "disagree": 0, "too_close_to_tell": 2}, "mean_difference": 0.383, "mean_absolute_difference_as_percent_of_the_mean_size": 3.0, "mean_absolute_difference_in_changes_between_members_as_percent_of_their_mean_size": 7.3}, "RPBE against r²SCAN": {"on_each_member's_sign": {"agree": 6, "disagree": 0}, "on_each_pair's_order": {"agree": 13, "disagree": 0, "too_close_to_tell": 2}, "mean_difference": 2.22, "mean_absolute_difference_as_percent_of_the_mean_size": 17.3, "mean_absolute_difference_in_changes_between_members_as_percent_of_their_mean_size": 21.1}, "r²SCAN with spin–orbit coupling against r²SCAN": {"on_each_member's_sign": {"agree": 6, "disagree": 0}, "on_each_pair's_order": {"agree": 13, "disagree": 0, "too_close_to_tell": 2}, "mean_difference": 0.2, "mean_absolute_difference_as_percent_of_the_mean_size": 1.6, "mean_absolute_difference_in_changes_between_members_as_percent_of_their_mean_size": 0.0}}}]}